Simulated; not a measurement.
{"formula": "Rh2FeSn", "space_group": "I4/mmm", "property": "relaxed structure and ground state", "method": {"name": "B3LYP", "program": "dft", "in_general": "The crystal is relaxed with density functional theory in a plane-wave PAW code, using B3LYP, a hybrid functional that was fitted to molecules, with a fifth of exact exchange, with spin. DFT starts from a learned potential's guess (PET-MAD or PET-OMat) where that lies near the starting structure, and from the starting structure too where the guess goes far. A few collinear magnetic orders are tried wherever a moment survives, and the relaxation keeps the starting symmetry unless such an order lowers it. All this is at 0 K, for perfectly ordered crystals, without zero-point energy, spin–orbit coupling, a Hubbard U or long-range dispersion forces. Here r²SCAN relaxes each crystal first and searches its magnetic orders. B3LYP then relaxes it again on a coarser k-mesh, and its energy is corrected to the usual mesh by the change that r²SCAN shows between the two. In HSE06, where we tested it, that leaves an error of about 2 meV per atom in an insulator, and up to 20 in a metal. Where both functionals give a crystal no moments and a gap of over 0.15 eV, and r²SCAN shows that the coarser mesh displaces its structure, that is corrected in the same way.", "caveats": ["In a magnetic alloy or element, B3LYP has several states of the d orbitals, and one of lower symmetry may lie below this one. In our tests in HSE06 one did in four of eight such metals, by 0.04 to 0.21 eV per atom. Opposed spins can themselves lower the symmetry and reach such a state, so the difference between the two orders may be off by as much."]}, "notes": ["In a magnetic alloy or element, B3LYP has several states of the d orbitals, and one of lower symmetry may lie below this one. In our tests in HSE06 one did in four of eight such metals, by 0.04 to 0.21 eV per atom. Opposed spins can themselves lower the symmetry and reach such a state, so the difference between the two orders may be off by as much.", "B3LYP began from r²SCAN's result, and ran on a coarser k-mesh. Its energy is corrected to the usual mesh by the change that r²SCAN shows between the two, which in a metal leaves it uncertain by 5 to 20 meV per atom."], "structure": {"cell": {"a": 4.213, "c": 7.013}, "sites": [["Rh", "4d", 0, 0.5, 0.25], ["Fe", "2a", 0, 0, 0], ["Sn", "2b", 0, 0, 0.5]], "relaxed_in": "B3LYP", "starting_structure": "a calculated one from the Materials Project", "before_relaxation": {"space_group": "I4/mmm", "cell": {"a": 4.131, "c": 7.022}, "sites": [["Rh", "4d", 0, 0.5, 0.25], ["Fe", "2a", 0, 0, 0], ["Sn", "2b", 0, 0, 0.5]]}}, "values": {"volume_Å3_per_atom": 15.56, "density_g_per_cm3": 10.15, "formation_energy_eV_per_atom": -0.494, "band_gap_eV": 0.0, "magnetic_order": "ferromagnetic", "net_spin_moment_μB_per_formula_unit": 4.23, "largest_atomic_spin_moment_μB": 3.51}, "notes_on_the_results": {"notes": ["Relaxed Rh₂FeSn: space group I4/mmm, 4 atoms in the primitive cell, 15.56 Å³ per atom, 10.15 g/cm³", "Neighbours: Rh has 4 Fe at 2.74 Å, 4 Sn at 2.74 Å and 4 Rh at 2.98 Å [cuboctahedron]. Fe has 8 Rh at 2.74 Å and 4 Sn at 2.98 Å [cuboctahedron]. Sn has 8 Rh at 2.74 Å and 4 Fe at 2.98 Å [cuboctahedron].", "Formation energy: −0.494 eV per atom, from fcc Rh (space group Fm-3m), ferromagnetic bcc Fe (space group Im-3m) and grey Sn (space group Fd-3m).", "Magnetism: ferromagnetic, with a net moment of 4.23 μB per formula unit (μ₀M = 0.791 T). The moments within atomic spheres, whose radii are about 0.4 of each atom's shortest bond and so grow with it, are Rh 0.44, Fe 3.51, Sn −0.03 μB. r²SCAN searched the magnetic orders from ten collinear starts, and its best with opposed spins was then relaxed in B3LYP too. In B3LYP that lies 161 meV per Fe above parallel spins, give or take 80 on these k-meshes. In r²SCAN itself, the best order with opposed spins lies 127 meV per Fe above parallel spins.", "r²SCAN had relaxed the crystal to 14.93 Å³ per atom.", "Band gap (B3LYP): none, so it is a metal."]}, "run_times": {"this_calculation": ["r²SCAN single point, 13 runs: from 4 s (4 atoms, 144 k-points, spin-polarised) to 25 s (8 atoms, 300 k-points, spin-polarised, light settings) on 4 vCPUs, summing to 3.1 min.", "r²SCAN single point, 6 runs (spin-polarised): from 6 s (16 atoms, 144 k-points, light settings) to 17 s (16 atoms, 392 k-points) on 16 vCPUs, summing to 67 s.", "r²SCAN relaxation, 2 runs (4 atoms, spin-polarised): 17 s (600 k-points, 5 steps) and 52 s (3,456 k-points, 4 steps) on 4 vCPUs (Intel Xeon Platinum 8488C).", "r²SCAN relaxation, 4 runs (spin-polarised): from 8 s (8 atoms, 320 k-points, 5 steps) to 20 s (16 atoms, 243 k-points, 4 steps) on 16 vCPUs, summing to 62 s.", "r²SCAN single point (4 atoms, 600 k-points, spin-polarised, light settings): 20 s on 4 vCPUs (Intel Xeon).", "B3LYP single point, 4 runs (spin-polarised): from 75 s (4 atoms, 432 k-points) to 8.9 min (8 atoms, 216 k-points) on 16 vCPUs, summing to 22 min.", "B3LYP relaxation, 2 runs (spin-polarised): 12 min (4 atoms, 432 k-points, 5 steps) and 25 min (8 atoms, 216 k-points, 6 steps) on 16 vCPUs (AMD EPYC).", "Together these used 17 vCPU-hours."]}}